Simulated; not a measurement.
{"title": "CBr₄(g) → CBr₃* + Br*, at two top atoms that face each other across a trough (bare In and bare P) on InP(110)", "sort": "dissociative adsorption", "process": "epitaxy on InP from the vapour, or its doping, pretreatment or contamination", "equation": "CBr₄(g) → CBr₃* + Br*", "surface": "InP(110): unreconstructed, and the face of cleavage rather than the usual one of growth. It is clean. The site is two top atoms that face each other across a trough (In and P), which are bare. In the equation, * marks a group on the surface.", "molecules": ["carbon tetrabromide"], "series": [{"series": "dissociative adsorption, as the site changes (reaction: CBr₄(g) → CBr₃* + Br*; crystal: InP; face: (110); cover of the other sites: none)", "what_changes": "the site", "here": "at two top atoms that face each other across a trough (bare In and bare P)"}, {"series": "dissociative adsorption, as the reaction changes (crystal: InP; face: (110); cover of the other sites: none; at two top atoms that face each other across a trough (bare In and bare P))", "what_changes": "the reaction", "here": "CBr₄(g) → CBr₃* + Br*"}, {"series": "dissociative adsorption, as the crystal changes (reaction: CBr₄(g) → CBr₃* + Br*; face: (110); cover of the other sites: none; site: two top atoms that face each other across a trough)", "what_changes": "the crystal", "here": "InP, at two top atoms that face each other across a trough (bare In and bare P)"}], "method": {"slab": "The slab has 5 atomic layers, and was built at the bulk's r²SCAN+rVV10 lattice constants. Its lowest layer is held, as is the underside's ending of H. The top's reconstruction and cover were chosen, and weren't tested against others. For this record DFT relaxed all but the 24 held atoms of the slab's 72 (In₃₀P₃₀H₁₂), in a periodic cell of 12.49 by 11.77 Å at 90° (1.47 nm²) that is 27.5 Å high.", "dft": "Plane-wave PAW DFT in our DFT code, with a cutoff of 510 eV (around which the plane waves fade out), a 2×2 mesh of k-points shifted from Γ by 0.5 and 0.5 of a step, Gaussian smearing of 0.02 eV and a dipole correction. Each gas is one molecule in a box, at the same cutoff. Structures were converged on r²SCAN+rVV10's own forces, to 0.03 eV/Å unless a doubt says otherwise, by our optimiser, in which a learned potential only chooses the next point. Each energy is then a single point with a search for lower electronic states, magnetic ones included. The values in HSE06-D3(BJ), rev-vdW-DF2 and RPBE are such single points on r²SCAN+rVV10's structures, and not those methods' own minima or saddles. RPBE has no dispersion term, so can put a state that dispersion binds, as it does a large adsorbed molecule, far too high.", "search": "Paths were searched with the potential PET-MAD (PET-MAD-S 1.6, learned from r²SCAN without spin), with D3(BJ) added. From 2 choices of reacting atoms it relaxed 94 poses with the bonds half made, tried to climb from 4 of them to saddles, and drove the bonds from 26 other starts, and found 1 path. The choices were of these sorts: CBr₃ goes to the In atom and Br to the P atom; CBr₃ goes to the P atom and Br to the In atom. One of the lowest paths was then tried in DFT. Each saddle has a negative curvature in DFT, and was followed down on both sides. A lower path, or another reaction altogether, may exist. Any barrier between the gas and the path's start wasn't searched for in DFT.", "zero_point_terms": "They are harmonic, from the vibrations of 13 atoms at and around the reacting bonds, with all the others held. Each is for r²SCAN+rVV10's own states, and needn't suit a method whose value is between others.", "warnings": "The optimiser's points go through the program's interface for dynamics, which can warn of a trajectory's energy whenever the search jumps to an unrelated structure. A real change of electronic state at a given structure shows against its single point, and is then listed as a doubt."}, "known_errors": ["This sort of step missed our check against measurements. Against 3 measured activation energies of hydrides' and HCl's sticking on Si(001) and Ge(001), with zero-point terms added and the lowest of our mechanisms for each, r²SCAN+rVV10 was off by 0.33 eV on average (98% of their mean size), and too low in each. On the same structures the error was 0.26 eV (77%) in HSE06-D3(BJ), 0.21 eV (62%) in rev-vdW-DF2, 0.19 eV (57%) in RPBE. An apparent activation energy of sticking is only a rough measure of the saddle's energy from the gas.", "In 94 random steps of this kind, a second search with two to four times the tries found a path more than 0.1 eV lower, or one with no barrier, in 6, where barriers averaged 1.0 eV. Six slower ones hadn't ended, and neither search can find a mechanism that wasn't among its routes.", "On our structures, mostly of non-metals, VASP's single points repeated 133 of r²SCAN+rVV10's barriers to 0.008 eV on average (1% of their mean size), and 159 reaction energies to 0.012 eV (1%). A finer k-mesh moved such values by under 0.01 eV on average (under 1%), and by 0.17 eV at most.", "Energies are electronic ones, extrapolated to no smearing, with no zero-point, thermal or entropy terms and no spin–orbit coupling. They hold for this slab and coverage, and the slab's size wasn't varied for this case."], "doubts": ["Some of these results are doubtful; see the notes after them."], "reacting_bonds": {"site_and_mechanism": "CBr₃ goes to the P atom and Br to the In atom", "bonds_to_form": ["C73–P10", "Br74–In8"], "bonds_to_break": ["C73–Br74"]}, "outcome": "Two saddles were found on the path.", "values": [{"quantity": "barrier", "definition": "The energy of saddle 2 less that of the adsorbed complex. It's the path's largest rise from a minimum to a later saddle. The path itself starts 0.04 eV above the latter, and no barrier between those two was calculated. In HSE06-D3(BJ), another of the path's saddles or minima gives a larger value, which is the one given.", "eV": {"r²SCAN+rVV10": 0.52, "HSE06-D3(BJ)": 0.71, "rev-vdW-DF2": 0.71, "RPBE": 0.95}, "agreement": "The slab's 3 methods with dispersion span 0.19 eV, or 37% of r²SCAN+rVV10's value.", "zero_point_term_to_add_eV": {"r²SCAN+rVV10": -0.04}}, {"quantity": "saddle's energy from the gas", "definition": "The energy of saddle 2 less that of the reactants apart. It's negative where the saddle lies below the gas's level. In HSE06-D3(BJ), another of the path's saddles or minima gives a larger value, which is the one given.", "eV": {"r²SCAN+rVV10": -0.23, "HSE06-D3(BJ)": -0.16, "rev-vdW-DF2": 0.05, "RPBE": 1.04}, "agreement": "The slab's 3 methods with dispersion disagree on the sign, and span 0.28 eV, or 122% of r²SCAN+rVV10's value. RPBE, without dispersion, has the opposite sign to r²SCAN+rVV10.", "zero_point_term_to_add_eV": {"r²SCAN+rVV10": -0.03}}, {"quantity": "reverse barrier, with further reactions", "definition": "The energy of saddle 2 less that of the path's end. It's the largest such rise on the way back from the path's end. In HSE06-D3(BJ), another of the path's saddles or minima gives a larger value, which is the one given. It isn't that of the equation as written, since other bonds have changed too (in the path's end, In7–Br76 formed, and C73–Br76 parted).", "eV": {"r²SCAN+rVV10": 1.89, "HSE06-D3(BJ)": 2.07, "rev-vdW-DF2": 1.7, "RPBE": 1.54}, "agreement": "The slab's 3 methods with dispersion span 0.37 eV, or 20% of r²SCAN+rVV10's value.", "zero_point_term_to_add_eV": {"r²SCAN+rVV10": -0.03}}, {"quantity": "largest rise", "definition": "Each method's own largest rise from one state to a later one, between the reactants and the products, among the states that it calculated. In r²SCAN+rVV10 it's from the adsorbed complex to saddle 2.", "eV": {"r²SCAN+rVV10": 0.52, "HSE06-D3(BJ)": 0.71, "rev-vdW-DF2": 0.71, "RPBE": 1.04}, "agreement": "The slab's 3 methods with dispersion span 0.19 eV, or 37% of r²SCAN+rVV10's value.", "zero_point_term_to_add_eV": {"r²SCAN+rVV10": -0.04}}, {"quantity": "adsorption energy", "definition": "The energy of the adsorbed complex less that of the reactants apart. It's negative where the gas binds, before it reacts. Only places near the reacting sites were searched.", "eV": {"r²SCAN+rVV10": -0.74, "HSE06-D3(BJ)": -0.86, "rev-vdW-DF2": -0.66, "RPBE": 0.1}, "agreement": "The slab's 3 methods with dispersion agree on the sign, and span 0.20 eV, or 27% of r²SCAN+rVV10's value. RPBE, without dispersion, has the opposite sign to r²SCAN+rVV10.", "zero_point_term_to_add_eV": {"r²SCAN+rVV10": 0.01}}, {"quantity": "reaction energy, with further reactions", "definition": "The energy of the path's end less that of the reactants apart. It's negative where the step releases energy. The product is the minimum in which this path ends, and may not be the lowest. It isn't that of the equation as written, since other bonds have changed too (in the path's end, In7–Br76 formed, and C73–Br76 parted).", "eV": {"r²SCAN+rVV10": -2.12, "HSE06-D3(BJ)": -2.23, "rev-vdW-DF2": -1.65, "RPBE": -0.49}, "agreement": "The slab's 3 methods with dispersion agree on the sign, and span 0.58 eV, or 27% of r²SCAN+rVV10's value. RPBE, without dispersion, has the same sign as r²SCAN+rVV10.", "zero_point_term_to_add_eV": {"r²SCAN+rVV10": 0.0}}, {"quantity": "reaction energy to the lowest product found", "definition": "The same equation's energy, to the lowest product of a separate search over sites and conformers, which a learned potential proposed and DFT relaxed. No path to that product was calculated. This case's series take this value. Its route or site, before it relaxed: CBr₃ goes to the P atom and Br to the In atom. In it In8 is bonded to Br74, P5, P4 and P20; P10 is bonded to C73, In2, In1 and In22; C73 is bonded to P10, Br76, Br77 and Br75; Br74 is bonded to In8. It's also held by In1–Br75.", "eV": {"r²SCAN+rVV10": -2.11, "HSE06-D3(BJ)": -2.36, "rev-vdW-DF2": -1.85, "RPBE": -0.68}, "agreement": "The slab's 3 methods with dispersion agree on the sign, and span 0.51 eV, or 24% of r²SCAN+rVV10's value. RPBE, without dispersion, has the same sign as r²SCAN+rVV10."}], "rate_constants": {"about": "log₁₀ of rates in s⁻¹ over one saddle at one site, by harmonic transition-state theory. Each takes its method's energies, and r²SCAN+rVV10's quantum vibrations of the atoms that the zero-point terms cover, with those under 50 cm⁻¹ raised to that. The spread is that of the methods with dispersion. It isn't the whole error, since tunnelling, other paths, anharmonic motion and the other atoms' entropy are left out. None is given where a barrier is too low for the theory, or from a molecule that the method binds by under 3kT. They haven't been checked against measurements, and aren't rates of growth or etching.", "tables": [{"of": "From the gas over saddle 2. It's for a free site and an ideal gas at 1 Torr, and holds while adsorbed molecules mostly desorb again. None is given where they would mostly fill the site. In HSE06-D3(BJ) another saddle or minimum gives a larger rise, so there the step is probably slower.", "rates": [{"celsius": 400, "log10_per_second": {"r²SCAN+rVV10": 3.5, "HSE06-D3(BJ)": 3.8, "rev-vdW-DF2": 1.4, "RPBE": -6.0}, "spread_in_decades": 2.4}, {"celsius": 550, "log10_per_second": {"r²SCAN+rVV10": 3.3, "HSE06-D3(BJ)": 3.6, "rev-vdW-DF2": 1.6, "RPBE": -4.5}, "spread_in_decades": 2.0}, {"celsius": 700, "log10_per_second": {"r²SCAN+rVV10": 3.3, "HSE06-D3(BJ)": 3.5, "rev-vdW-DF2": 1.8, "RPBE": -3.3}, "spread_in_decades": 1.7}]}, {"of": "From the adsorbed complex over saddle 2. The molecule can desorb instead, so this doesn't rank gases by how readily they react. In HSE06-D3(BJ) another saddle or minimum gives a larger rise, so there the step is probably slower.", "rates": [{"celsius": 400, "log10_per_second": {"r²SCAN+rVV10": 9.9, "HSE06-D3(BJ)": 9.3, "rev-vdW-DF2": 8.4, "RPBE": null}, "spread_in_decades": 1.5}, {"celsius": 550, "log10_per_second": {"r²SCAN+rVV10": 10.6, "HSE06-D3(BJ)": 10.1, "rev-vdW-DF2": 9.4, "RPBE": null}, "spread_in_decades": 1.2}, {"celsius": 700, "log10_per_second": {"r²SCAN+rVV10": 11.1, "HSE06-D3(BJ)": 10.7, "rev-vdW-DF2": 10.1, "RPBE": null}, "spread_in_decades": 1.0}]}]}, "notes": ["Where two minima follow each other on the path, the saddle between them wasn't located. They can differ in conformation or in bonding.", "rev-vdW-DF2's values are less sure, since the program warned of saddle 2 and the path's end (changed order).", "RPBE's values are less sure, since the program warned of saddle 2 and the path's end (changed order)."], "states": {"about": "All of these are r²SCAN+rVV10's, unless a key names another method. An atom's number is its place in the cell, and a bonded neighbour is any atom within about 1.3 times the sum of the covalent radii, which at a saddle can be a mere contact. Energies count from the surface before the step, with any arriving gas far away. An imaginary wavenumber is from DFT's curvature along a direction that the optimiser's model gave, so its size is a lower limit. Atoms' moments are Hirshfeld's. A slab's gap and edges are those of the whole thin slab at its k-points, surface states and underside included, so they aren't the material's own. Those points omit Γ, so they can overstate even the slab's gap, and serve only to compare states. Where a molecule has no bound empty level, its LUMO is a state of its box. The dipole is the whole cell's, and is positive where its positive end is on top.", "in_order": [{"state": "the surface before the step", "is": "a minimum", "bonded_neighbours_Å": {"In8": "P5 2.51, P4 2.51, P20 2.52", "P10": "In1 2.51, In2 2.51, In22 2.57"}, "bader_charges_e": {"In8": 0.87, "P10": -0.83}, "gap_eV": {"r²SCAN+rVV10": 1.96, "HSE06-D3(BJ)": 2.37}, "band_edges_from_the_vacuum_eV": {"r²SCAN+rVV10": {"highest_filled": -5.62, "lowest_empty": -3.65}, "HSE06-D3(BJ)": {"highest_filled": -5.82, "lowest_empty": -3.45}}, "dipole_e_Å": -0.02}, {"state": "the arriving gas", "is": "a molecule of CBr₄", "lengths_Å": {"C73–Br74": 1.94}, "bonded_neighbours_Å": {"C73": "Br74 1.94, Br75 1.94, Br77 1.94, Br76 1.94", "Br74": "C73 1.94"}, "bader_charges_e": {"C73": -0.02, "Br74": 0.01}, "homo_lumo_gap_eV": {"r²SCAN+rVV10": 3.76, "HSE06-D3(BJ)": 4.81}}, {"state": "the adsorbed complex", "is": "a minimum off the path, the lowest that was found with the gas whole, which may lie at another site", "energy_eV": -0.74, "lengths_Å": {"C73–Br74": 2.04, "Br77–In8": 3.03, "Br74–P10": 2.77}, "bonded_neighbours_Å": {"In8": "P4 2.51, P5 2.53, P20 2.55, Br77 3.03", "P10": "In1 2.51, In2 2.51, In22 2.56, Br74 2.77", "C73": "Br75 1.93, Br76 1.94, Br77 1.99, Br74 2.04", "Br74": "C73 2.04, P10 2.77", "Br77": "C73 1.99, In8 3.03"}, "bader_charges_e": {"In8": 0.94, "P10": -0.8, "C73": -0.06, "Br74": -0.04, "Br77": -0.08, "sum over the atoms from the gas": -0.21}, "gap_eV": {"r²SCAN+rVV10": 2.0, "HSE06-D3(BJ)": 2.42}, "dipole_e_Å": -0.07, "other_bonds_since_the_reactants": "In8–Br77 and P10–Br74 formed"}, {"state": "the path's start", "is": "a minimum", "energy_eV": -0.7, "lengths_Å": {"C73–P10": 4.15, "Br74–In8": 3.16, "C73–Br74": 1.97}, "other_bonds_since_the_reactants": "In7–Br76 formed"}, {"state": "saddle 1", "is": "a saddle", "energy_eV": -0.27, "lengths_Å": {"C73–P10": 4.17, "Br74–In8": 2.66, "C73–Br74": 2.7}, "angles_deg": {"Br74–C73–P10": 61, "C73–Br74–In8": 114}, "imaginary_wavenumber_per_cm": 115, "bonded_neighbours_Å": {"In8": "P4 2.54, P20 2.56, P5 2.56, Br74 2.66", "P10": "In1 2.51, In2 2.52, In22 2.57", "C73": "Br77 1.86, Br75 1.87, Br76 1.89", "Br74": "In8 2.66"}, "bader_charges_e": {"In8": 1.0, "P10": -0.77, "C73": -0.06, "Br74": -0.45, "sum over the atoms from the gas": -0.28}, "moments_muB": {"cell": 0.0, "C73": -0.3, "P10": 0.2}, "gap_eV": {"r²SCAN+rVV10": 0.07, "HSE06-D3(BJ)": 0.26}, "dipole_e_Å": 0.26}, {"state": "intermediate 1", "is": "a minimum", "energy_eV": -0.53, "lengths_Å": {"C73–P10": 4.62, "Br74–In8": 2.53, "C73–Br74": 3.51}, "other_bonds_since_the_reactants": "In7–Br76 formed"}, {"state": "intermediate 2", "is": "a minimum", "energy_eV": -0.4, "lengths_Å": {"C73–P10": 3.97, "Br74–In8": 2.54, "C73–Br74": 5.06}, "other_bonds_since_the_reactants": "In7–Br76 formed"}, {"state": "saddle 2", "is": "a saddle", "energy_eV": -0.23, "lengths_Å": {"C73–P10": 2.78, "Br74–In8": 2.57, "C73–Br74": 4.96}, "angles_deg": {"Br74–C73–P10": 76, "C73–Br74–In8": 82}, "imaginary_wavenumber_per_cm": 107, "bonded_neighbours_Å": {"In8": "P5 2.50, P20 2.58, P4 2.62, Br74 2.57", "P10": "In1 2.51, In2 2.54, In22 2.56", "C73": "Br77 1.88, Br75 1.90, Br76 2.01", "Br74": "In8 2.57"}, "bader_charges_e": {"In8": 1.06, "P10": -0.74, "C73": -0.07, "Br74": -0.58, "sum over the atoms from the gas": -0.73}, "moments_muB": {"cell": 0.0, "P4": -0.7, "C73": 0.45, "P10": 0.12, "Br76": 0.11}, "gap_eV": {"r²SCAN+rVV10": 0.54, "HSE06-D3(BJ)": 1.02}, "dipole_e_Å": -0.14, "other_bonds_since_the_reactants": "In7–Br76 formed"}, {"state": "the path's end", "is": "a minimum", "energy_eV": -2.12, "lengths_Å": {"C73–P10": 1.77, "Br74–In8": 2.87, "C73–Br74": 5.21}, "bonded_neighbours_Å": {"In8": "P5 2.48, P20 2.57, P4 2.62, Br74 2.87", "P10": "C73 1.77, In1 2.58, In2 2.61, In22 2.62", "C73": "P10 1.77, Br77 1.87, Br75 1.88", "Br74": "In9 2.81, In8 2.87"}, "bader_charges_e": {"In8": 1.01, "P10": 0.05, "C73": -0.71, "Br74": -0.59, "sum over the atoms from the gas": -1.86}, "moments_muB": {"cell": 0.0, "P4": 0.74, "C73": -0.53, "Br75": -0.12, "Br77": -0.11}, "gap_eV": {"r²SCAN+rVV10": 0.52, "HSE06-D3(BJ)": 1.07}, "dipole_e_Å": -0.34, "other_bonds_since_the_reactants": "In7–Br76 and In9–Br74 formed, and C73–Br76 parted"}]}, "structures": {"about": "Positions in Å of the reacting groups and the atoms that hold them, with the vacuum along +z. The slab is periodic in its plane, so two bonded atoms may be printed a cell apart. The minima and saddles are r²SCAN+rVV10's.", "the path's start": "In1 -0.02 11.32 15.29; In2 4.18 11.32 15.29; P4 2.08 4.06 15.94; P5 6.24 4.15 15.99; In7 0.03 5.40 15.40; In8 4.13 5.39 15.39; In9 8.32 5.39 15.34; P10 2.08 10.13 15.94; P20 4.15 7.26 13.69; In22 2.08 8.76 13.76; C73 2.03 7.13 18.80; Br74 3.68 7.44 17.76; Br75 2.02 8.41 20.25; Br76 0.41 7.47 17.71; Br77 2.00 5.33 19.47", "saddle 1": "In1 -0.04 11.32 15.27; In2 4.26 11.31 15.31; P4 2.06 4.10 15.97; P5 6.21 4.18 16.00; In7 0.01 5.41 15.40; In8 4.10 5.58 15.61; In9 8.30 5.39 15.37; P10 2.10 10.15 15.86; P20 4.16 7.24 13.66; In22 2.10 8.73 13.72; C73 1.50 7.28 18.84; Br74 3.88 7.36 17.57; Br75 1.87 8.58 20.13; Br76 0.15 7.80 17.61; Br77 1.46 5.50 19.41", "saddle 2": "In1 -0.10 11.33 15.30; In2 4.15 11.28 15.33; P4 2.20 4.55 15.65; P5 6.34 3.88 15.92; In7 -0.12 5.59 15.47; In8 4.58 5.64 15.74; In9 8.31 5.32 15.42; P10 1.99 10.09 15.93; P20 4.17 7.23 13.74; In22 2.09 8.72 13.77; C73 0.88 8.62 18.02; Br74 5.55 6.97 17.71; Br75 0.23 10.02 19.13; Br76 -0.57 7.26 17.74; Br77 2.47 7.79 18.59", "the path's end": "In1 -0.26 11.46 15.31; In2 4.42 11.53 15.21; P4 2.13 4.59 15.69; P5 6.27 3.70 15.86; In7 -0.24 5.67 15.84; In8 4.59 5.50 15.63; In9 8.17 5.37 15.67; P10 2.09 10.42 15.59; P20 4.23 7.22 13.76; In22 2.09 8.60 13.70; C73 2.06 9.66 17.19; Br74 6.46 6.87 17.32; Br75 1.20 10.57 18.59; Br76 -0.31 7.22 17.83; Br77 3.36 8.41 17.67"}, "notes_on_the_results": {"doubts": ["By the path's end, In7–Br76 formed, and C73–Br76 parted too. The equation doesn't show that, and the energies include it."]}, "run_times": ["relaxations with the learned potential PET-MAD and D3(BJ) (72 atoms): 19 s on 8 vCPUs (AMD EPYC).", "search for the step's paths with the learned potential PET-MAD and D3(BJ) (77 atoms): 4,540 s on 16 vCPUs (AMD EPYC).", "r²SCAN+rVV10 relaxation in our DFT code, with the learned potential PET-MAD choosing the steps, 5 runs (72 to 77 atoms): 41 to 273 s each on 16 vCPUs (AMD EPYC, AMD EPYC 9755, Intel Xeon 6975P-C, Intel Xeon Platinum 8488C).", "r²SCAN+rVV10 single point in our DFT code, with a search for lower electronic states, 17 runs (72 to 77 atoms): 69 to 814 s each on 16 vCPUs (AMD EPYC, AMD EPYC 9755, Intel Xeon).", "r²SCAN+rVV10 relaxation of a molecule in our DFT code, with the learned potential PET-MAD choosing the steps (5 atoms): 15 s on 8 vCPUs (AMD EPYC).", "r²SCAN+rVV10 single point of a molecule in our DFT code, with a search for lower electronic states (5 atoms): 13 s on 8 vCPUs (AMD EPYC).", "r²SCAN+rVV10 search for saddles and their ends in our DFT code, with the learned potential PET-MAD choosing the steps, 2 runs (77 atoms): 3,377 to 11,138 s each on 16 vCPUs (Intel Xeon, Intel Xeon 6975P-C).", "rev-vdW-DF2 single point of a molecule in our DFT code, with a search for lower electronic states (5 atoms): 54 s on 8 vCPUs (Intel Xeon).", "RPBE single point of a molecule in our DFT code, with a search for lower electronic states (5 atoms): 26 s on 8 vCPUs (Intel Xeon).", "HSE06-D3(BJ) single point of a molecule in our DFT code, with a search for lower electronic states (5 atoms): 25 s on 8 vCPUs (AMD EPYC 9755).", "rev-vdW-DF2 single point in our DFT code, with a search for lower electronic states, 2 runs (72 to 77 atoms): 60 to 212 s each on 16 vCPUs (AMD EPYC, Intel Xeon).", "RPBE single point in our DFT code, with a search for lower electronic states, 2 runs (72 to 77 atoms): 41 to 114 s each on 16 vCPUs (AMD EPYC, Intel Xeon).", "HSE06-D3(BJ) single point in our DFT code, with a search for lower electronic states (72 atoms): 20 s on one H200.", "rev-vdW-DF2 single points on 4 structures in our DFT code, with a search for lower electronic states (77 atoms): 1,687 s on 16 vCPUs (Intel Xeon).", "RPBE single points on 4 structures in our DFT code, with a search for lower electronic states (77 atoms): 1,368 s on 16 vCPUs (Intel Xeon).", "HSE06-D3(BJ) single points on 4 structures in our DFT code, with a search for lower electronic states (77 atoms): 94 s on one H100.", "r²SCAN+rVV10 force constants by finite differences in our DFT code, 5 runs (72 to 77 atoms): 435 to 12,919 s each on 16 vCPUs (AMD EPYC, Intel Xeon).", "r²SCAN+rVV10 force constants by finite differences in our DFT code (5 atoms): 112 s on 8 vCPUs (AMD EPYC 9755).", "search for the lowest product with the learned potential PET-MAD and D3(BJ) (77 atoms): 151 s on 16 vCPUs (AMD EPYC).", "HSE06-D3(BJ) single point in our DFT code, with a search for lower electronic states (77 atoms): 22 s on one H100.", "ωB97M-V single point in our DFT code, with a search for lower electronic states (77 atoms): 64 s on one H100."]}